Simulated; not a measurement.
{"formula": "HgCd3Te4", "space_group": "I-42m", "property": "point defect", "of": {"defect": "Te on Hg's site"}, "method": {"name": "r²SCAN+rVV10 supercell at one k-point, searched from several starting structures in PBEsol, corrected for its size, and set against HSE06's band edges", "program": "VASP 6.6.1, with our DFT code for the band edges and the permittivity, and pydefect 0.10.1 for the correction", "known_error": "This sort of defect wasn't checked systematically, but donors' levels deeper than 0.1 eV were 0.4 eV from measured ones on average, and anion vacancies' 0.6 eV; formation energies were 0.5 eV off for Schottky and Frenkel pairs, nearly all in halides, and a like calculation of neutral oxygen vacancies was 0.8 eV off."}, "notes": ["Charges from +4 to −2 were calculated, in a supercell of 48 atoms whose images lie 12.2 Å apart. There, at one mean-value k-point, away from Γ, VASP relaxed 24 defect structures with PBEsol, and then, with r²SCAN+rVV10, the best at each charge that the defect held. A relaxation stops, often at its first step in the second functional, once it is predicted to gain under 4 meV more in the first or 8 meV in the second, and that gain is counted. One that runs out of steps may have up to 50 meV left. The size correction (after Kumagai and Oba) uses a static permittivity of 12.9.", "The remaining notes are on the crystal's structure and ground state.", "Without spin–orbit coupling, a narrow gap in r²SCAN+rVV10 of a compound of Sb, Te, Hg or Tl can be too wide as well as too narrow.", "With spin–orbit coupling a gap in r²SCAN+rVV10 is usually too narrow, so it needn't be nearer the real one than the gap without."], "caution": "Some of these results are doubtful; see the notes after them.", "structure": {"cell": {"a": 6.518, "c": 13.042}, "sites": [["Hg", "2a", 0, 0, 0], ["Cd", "2b", 0, 0, 0.5], ["Cd", "4d", 0, 0.5, 0.25], ["Te", "8i", 0.2494, 0.2494, 0.3747]], "relaxed_in": "r²SCAN+rVV10", "starting_structure": "a calculated one from the Alexandria database"}, "values": {"host_band_gap_eV": 1.15, "stable_charges": [2, 1, 0, -2], "further_charges_may_be_stable": true, "transition_levels": [{"charges": "+2/+1", "above_valence_band_eV": 0.09, "below_conduction_band_eV": 1.05}, {"charges": "+1/0", "above_valence_band_eV": 0.38, "below_conduction_band_eV": 0.77}, {"charges": "0/-2", "above_valence_band_eV": 1.13, "below_conduction_band_eV": 0.01}], "formation_energy_with_fermi_level_at_valence_band_top_eV": {"+2": 0.96, "+1": 1.06, "0": 1.44, "-1": 2.61, "-2": 3.7}, "formation_energy_with_fermi_level_in_mid_gap_eV": 1.44, "growth_for_these_energies": {"favours_the_defect": "most", "chemical_potentials_from_elements_at_0_K_eV": {"Te": 0.0, "Hg": -0.32}, "in_equilibrium_with": ["elemental Te", "solid CdTe from the Materials Project"]}, "opposite_growth": {"chemical_potentials_from_elements_at_0_K_eV": {"Te": -0.32, "Hg": 0.0}, "in_equilibrium_with": ["elemental Hg", "solid CdTe from the Materials Project"], "adds_to_formation_energy_eV": 0.64}, "unpaired_electrons": {"+2": 0, "+1": 1, "0": 0, "-2": 0}, "capture_of_a_carrier": {"charge_before": 1, "captures": "electron", "zero_phonon_line_eV": 0.77, "relaxation_energy_eV": 0.44, "mean_phonon_energy_meV": 13, "huang_rhys_factor": 33.9, "classical_barrier_to_nonradiative_capture_eV": 0.06, "emission_peak_if_radiative_eV": null, "emission_width_at_300_K_eV": null}}, "ground_state": {"method": "r²SCAN+rVV10", "program": "our DFT code", "energy_above_hull_meV_per_atom": 3, "magnetic_order": "none"}, "notes_on_the_results": {"notes": ["Aligned by the mean electrostatic potential, HSE06's valence-band top lies 0.21 eV below r²SCAN+rVV10's, and its conduction-band bottom 0.20 eV above r²SCAN+rVV10's, whose gap is 0.73 eV with the supercell's settings. These values leave out spin–orbit coupling, which narrows the ground state's gap by 0.25 eV. Unless it is said below, a deep level stays put while those edges move, so its depth changes by that edge's shift.", "The level (0/−2) takes more than one electron at once, but there the charge −1 lies 0.04 eV higher, so near that a negative U isn't shown.", "At a charge of +2, it has 4 Te at 2.97 Å, where Hg had 4 Te at 2.83 Å. At a charge of +1, with one unpaired electron and 83% of the atoms' spin on two Te, it has 4 Te at 2.93 to 3.38 Å, where Hg had 4 Te at 2.83 Å, and lies 0.6 Å off the site. At a charge of 0, it has 3 Te at 2.93 Å, where Hg had 4 Te at 2.83 Å (of which 1 Te is now 3.71 Å away), and lies 1.0 Å off the site. At a charge of −2, it has 2 Cd at 2.93 Å and 2 Te at 2.93 to 3.08 Å, where Hg had 4 Te at 2.83 Å (of which 2 Te are now 3.80 to 3.87 Å away), and lies 1.8 Å off the site, and one Te atom has moved 1.5 Å away from the defect's site.", "These energies put the crystal 3 meV per atom above its competing phases of other formulas, which is within the functional's error, so it is taken as level with them, which narrows the chemical potentials' range or fixes them.", "At a charge of +1 the defect can capture an electron from the conduction-band bottom, which frees 0.77 eV. The atoms then move, by 6.3 amu^½ Å in mass-weighted distance, and give 0.44 eV to phonons, so the emission peaks at 0.33 eV. Of that relaxation, 0.06 eV is the correction for the cell's size, mostly for the ions' polarisation beyond it. The motion and its forces are only those within the cell. By the forces that set off that motion, the phonons' mean energy is 13 meV, and so the Huang–Rhys factor is 34. That makes the band 0.18 eV wide at half its height in the cold, and 0.36 eV at 300 K. The two states' parabolas cross 0.06 eV up, which is the classical barrier to capture without light. Any error in HSE06's gap passes into these energies. Stiff modes rule the phonons' mean energy, so the Huang–Rhys factor is a lower bound. By these energies so much of what the capture frees goes to phonons that it would hardly give light, so its peak and width are only for information. In our tests in GaN, this method's emission peaks were 0.15 to 0.9 eV too low.", "That near the valence-band top, and at so high a charge, (+2/+1) may not lie in the gap at all, given the error of the correction for the cell's size. That near the conduction-band bottom, and at so high a charge, (0/−2) may not lie in the gap at all, given the error of the correction for the cell's size.", "The level (+2/+1) lies inside r²SCAN's own valence band, and would leave the gap if it moved with that edge to HSE06's. The level (0/−2) lies inside r²SCAN's own conduction band, and would leave the gap if it moved with that edge to HSE06's. Places off the site weren't searched at a charge of +4, and so small an ion may lie lower at one. Only the nearest neighbours are listed, so longer bonds may be left out.", "Another form of this crystal is 1 meV per atom lower, so this one may be unstable to a distortion that this supercell can't hold."]}, "run_times": {"this_property": ["Our DFT code, r²SCAN single point, 2 runs (8 atoms): 5 s (32 k-points) and 15 s (147 k-points) on 4 vCPUs (Intel Xeon 6975P-C).", "Our DFT code, r²SCAN single point with band energies, 3 runs (8 atoms, 75 k-points): from 7 s (bands at 4 k-points) to 22 s (bands at 61 k-points) on 4 vCPUs (AMD EPYC), summing to 49 s.", "Our DFT code, HSE06 single point (8 atoms, 75 k-points): 80 s on 16 vCPUs (Intel Xeon).", "Our DFT code, r²SCAN DFPT Γ-point phonons, permittivity and Born charges with their ground state (8 atoms, 147 k-points, further k-points of its own for the field's response): 69 s on 16 vCPUs (AMD EPYC).", "pydefect, finite-size charge corrections, 24 runs: 2 to 3 s each on 4 vCPUs, summing to 51 s.", "Its runs, timed or not, include those on the perfect crystal, and any on an element, but not those behind its hull of competing phases."]}}